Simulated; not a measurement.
{"film": "NiSi", "face": "NiSi(010)", "precursor": "Ni(iPr-amd)2", "co_reactants": ["Si2Cl6", "H2"], "abbreviations": {"HiPr-amd": "N,N'-diisopropylacetamidine, C8H18N2", "iPr-amd": "N,N'-diisopropylacetamidinate, C8H17N2"}, "about": "A calculated cycle of thermal atomic layer deposition (ALD), in growth on one face of the film itself, so it says nothing of nucleation on another material. Its values are calculated, and use a measurement only where they say so. The precursor and the process may never have been tried, and volatility wasn't calculated. * marks an adsorbed species, (g) a gas and (s) a solid. Formulas show which atoms are joined, and no multiple bonds.", "caveat": "In rev-vdW-DF2's tests of this slab with Cl, CO and an adatom, a finer k-mesh than the energies' moved an energy of adsorption by up to 0.01 eV (0.9%), a wider cell (where the site was the same) by 0.05 eV (3.9%), and more held layers by 0.03 eV (2.3%), where the percentages are of those energies' mean size. Large adsorbates in the wide cell also shift the top atoms sideways, by up to 0.5 Å, which those tests don't cover. ", "series": ["Thermal ALD on NiSi(010) with Si2Cl6 and then H2, in which the metal's precursor changes", "Thermal ALD on NiSi(010) from Ni(iPr-amd)2, in which the co-reactant changes", "Thermal ALD from Ni(iPr-amd)2 and Si2Cl6 and then H2, in which the film or its face changes"], "conditions": "Ni(iPr-amd)2 at 10 Pa for 2 s, then Si2Cl6 at 100 Pa for 10 s, then H2 at 100 Pa for 10 s, each followed by 5 s in vacuum.", "method": {"slab": "The slab was cut from the crystal at rev-vdW-DF2's lattice (a = 5.156, b = 3.364, c = 5.600 Å), and is 6.7 Å thick, with its lowest 40% of atoms held and Ni and Si outermost. In rev-vdW-DF2 its surface energy is 16% above that of the lowest face that was tried, (111), at chemical potentials midway between those of the film's equilibria with its two neighbouring solids.", "dft": "Plane-wave PAW DFT in our DFT code. Each adsorbed fragment and each step was calculated alone on a slab about 11 to 14 Å wide. Learned potentials proposed poses and paths, and rev-vdW-DF2 gave the structures and the adsorbates' harmonic vibrations. r²SCAN+rVV10, optB88-vdW and RPBE are single points on those. optB88-vdW is close kin to rev-vdW-DF2, so their agreement shows little. RPBE has no dispersion, and can leave a molecule unbound on those structures, which acts as a false barrier to its landing, so its kinetics means little for bulky precursors.", "network": "The steps were listed by rule: the loss of each ligand, the scissions of small fragments, chosen transfers of H and of ligands, and the ways to volatile products. A step outside that list may be faster. A metal complex or silane that any of our cycles doses is taken only in the pose in which it lands, even where a step makes it on the face. Some have a form that is lower by 0.2 to about 2 eV, so such a step can be far too slow. A larger ligand breaks down only by the one or two routes that a rough search with the learned potential PET-MAD found easiest, and takes H in one order. That choice matters: for one Ru precursor, adding other cycles' carbon fragments cut the growth 7 to 600 times, and the precursor's own deposition thousands of times.", "rates": "Harmonic transition-state theory, on the adsorbates' own modes less a saddle's lowest, with those under 50 cm⁻¹ raised to that, and ideal gases with their full entropy. There's no tunnelling, and equivalent paths count once. Diffusion and a molecule's landing in its adsorbed state are assumed to have no barrier. An atom joins or leaves a solid, with no barrier, as a bare adatom. On a flat face a lone one usually lies well above the solid, so the last ligand may leave more easily at a real step or island. A metal atom can also do so with one of the face's O, as at a kink, and in a further run with one halogen. Either can give etching, which may or may not be real. Where DFT's layers of a compound film's own elements, or of Al or Zn, gather into islands, atoms also pass straight between those and the solids, which can speed etching as well as growth, though a step's values are a lone adatom's. Other atoms first have to leave theirs.", "simulation": "Our own mean-field rate equations, with 15 sites a nm² and nothing fitted to measurements, ran from the clean face for up to 100 cycles. Residues can go on building up for thousands, so even a growth that isn't marked as still changing may later fall, or stop. By-products never return, one with a metal, Si or B but no C or H leaves no faster than its vapour pressure in that functional allows (where it isn't also a reactant, and the calculated solids and 100 Pa of O2 can make it up; RPBE's is often many powers of ten above the others', and can give false etching), and the face keeps its structure. In a cycle, residues stay on top and block the face, and a solid that their chemical potentials favour is only noted. The precursor was also run by itself, on the steps that all its cycles on this face share, and once more with its metal's carbides, nitrides, oxides and phosphides free to grow and one atomic layer of the film within reach. Any carbon of its own can also become graphite, with no barrier, in a third such run, and in no other. In those three its own O, and its N except on a nitride, are crowded as its other fragments are. No other solid has a surface of its own, so the model can miss the growth of an oxide that ends a real window. The cycles ended sooner only where they repeated exactly, or were very slow to integrate. Any others are marked as still changing if their deposit varied by over 5% plus 0.005 atoms a nm² in the last 30, unless they swing. A swing's mean can depend on the time steps. The metal and each calculated compound of the film's two elements can grow, with no barrier to nucleation or to mixing, though a bare metal atom reaches a compound only through its pure solid, and one atomic layer of the earlier film can react in each cycle, or in the whole of a reactant's run by itself. Many windows rest on that depth. Si or B that nothing takes up stays adsorbed, so its dose limits itself by assumption. Bare foreign adatoms that are under 1e-20 a site name no solid, unless the face also holds islands of them, or bare carbon chains.", "crowding": "A fragment's binding weakens as in DFT's layers of it, or of one with the same two or more atoms other than H, and steeply beyond the densest, which a small cell can make too sharp for a large ligand. Any other, and NH3, is raised by the layer's spreading pressure times its van der Waals footprint, and if it's volatile by at most its binding. Any attraction in DFT's layers is left out, unless single atoms gather into islands. A gas with a calculated vapour pressure counts as volatile above 1e-4 Pa, a sharp switch that can itself start or stop the growth. Only this cycle's own layers lend their curves, so another cycle on this face may crowd the same fragment differently. A molecule that may lie on top of the layer takes almost no room, so one that evaporates slowly can pile up past a layer. A metal complex's saddle is raised as its reactants are, and any other by the mean of its two sides. There are no hydrogen bonds between unlike species, so NH3 and H2O are hindered too much. In 5678 of our rev-vdW-DF2 calculations of a fragment or a saddle in a layer of another, made after this rule was chosen, the mean rise was 0.52 eV, and 0.80 eV by this rule, whose mean error was 0.50 eV (77% of the rises' mean size). 40% of those layers were of O, CO, Cl or F, and 75% on pure metals. A full layer can jam, since a step's products need their whole size in it, which can give a false lack of growth. Growth can be very sensitive to those sizes: making one residue 7% smaller cut one cycle's a hundredfold, and giving fragments that differ only in H their own sizes, in place of one, moved some onsets by over 200 K, in several functionals alike. The model also assumes that H crowds only H, that bare metal atoms crowd only each other, that a co-reactant's own O, N, halogen, Si, B, Al or Zn species crowd only each other (but for O beside a halide or oxide precursor), and that all the rest crowd each other. In DFT's layers those groups do crowd each other. The assumption stands in for a real layer's defects and for reactions on top of it, so the groups' amounts can add up to more than a real face holds. One further run has a single group. Where a layer was calculated in two cells, and its lone fragment binds more strongly in the wider one than in the narrower, that gain is left out, as is any smaller repulsion."}, "checks_against_measurements": ["This model missed our pass mark against published processes (70% of each outcome right, and temperatures within 50 K, better than guessing their median and 75% in order). So did an earlier version, whose cases guided its changes. It ran at its own doses, on flat faces, and is fitted to no case, but wasn't built blind to any. Growth counted, self-limited or not, at any temperature that the paper tried, unless one foreign solid stayed favoured. The figures are rev-vdW-DF2's. Its new cases are too few for a pass. Of 6 processes that grew the metal, it grew it in 3, but all of those are just old cases with one more dose. In 6 that grew an oxide or a nitride, it grew no metal, but nothing else either. For 7 precursors, its temperatures of decomposition were a mean 219 K from the published ones (42% of the absolute temperature; +162 K with its sign), or 120 K (23%; +40 K) if their carbon can become graphite, against 85 K for guessing their median. Many of the published ones are only upper bounds, and one is disputed. On the old cases, which are no test of the changes, it grew the metal in 19 of the 24 that did (RPBE in 4, and rev-vdW-DF2 in 2 if every adsorbate crowds every other), and wrongly in 3 of the 11 that didn't. It was off by 78 K (16%; +58 K) in 18 lowest reported temperatures of growth, against 47 K for guessing, and by 267 K (50%; +255 K) in 8 of decomposition, or 126 K (24%; +37 K) with graphite, against 86 K. Temperatures outside 50 to 650 °C count as those ends, and without graphite 9 of the 15 precursors didn't decompose below 650 °C. Most of the processes that grew the metal burn the ligands of Ru, Rh or Ir, and none confirms the model's growth from a chloride, or of a silicide or an aluminide.", "The model also missed our pass mark on published processes for Co, Cu, Ni, Pt, W and four nitrides, with no silicide or aluminide among them. They were listed beforehand, but the model was then changed after runs on closely related cycles, and a few weren't calculated. In rev-vdW-DF2 it grew the metal in 13 of 15 that did (7 if every adsorbate crowds every other, and 4 in RPBE), though two of those were only a Cu precursor's own decomposition. The count stayed at 13 until more of nitrogen's steps were added, which made it 14, but that came after these results had been seen, so the gain is no test. It grew the metal in just 2 of 12 more that had been set aside as poorer tests. It grew a conducting nitride in 2 of 10 that did, and only from 450 °C. Of 28 that gave an oxide, another nitride or nothing, it wrongly grew the conductor in 11 (4 with that crowding), and nothing in 14. With O₂ or O₃ as the only co-reactant, all 12 processes of Co, Cu, Ni and W really gave oxides, but it gave the metal in 7. It was off by a mean 122 K (23% of the absolute temperature; +89 K with its sign) in 11 lowest reported temperatures of growth, most of all on the nitrides, against 79 K for guessing their median. In 11 temperatures of decomposition, many only bounds and none on Cu or Ni, it was off by 264 K (51%; +264 K), or 135 K (26%; +84 K) with graphite, against 66 K. Those figures count as 650 °C the 2 that didn't grow below that, and the 7 that didn't decompose (1 with graphite).", "Against the tabulated enthalpies of 26 whole reactions of 12 precursors (halides, carbonyls and RuO₄), for each molecule of precursor, the mean absolute error was 1.57 eV (47% of the mean size) in rev-vdW-DF2, 1.59 (47%) in r²SCAN+rVV10, 1.94 (57%) in optB88-vdW and 1.76 (52%) in RPBE. Every one was too far uphill in every method, so the methods' spread doesn't show this error. VASP repeated three of them in all but RPBE, and was a further 0.05 to 0.36 eV uphill (2% to 13% of the error). In rev-vdW-DF2, 93 differences between them of over 0.3 eV (5.1 on average) were 15% off, and 95% had the right sign. So rev-vdW-DF2 missed our pass mark (0.5 eV and 15%). For 3 that burn two precursors' ligands, the mean absolute error was 5.53 eV (8.9% of the mean size) in rev-vdW-DF2, 4.46 (7.1%) in r²SCAN+rVV10, 5.67 (9.1%) in optB88-vdW and 4.88 (7.8%) in RPBE. So rev-vdW-DF2 missed our pass mark (the same).", "Against 15 barriers of small molecules on Ru, Rh, Ir and NiAl, derived from measurements (three are those of functionals that match molecular beams, one of them RPBE), the mean absolute error was 0.41 eV (46% of the mean size) in rev-vdW-DF2, 0.50 (55%) in r²SCAN+rVV10, 0.35 (39%) in optB88-vdW and 0.16 (18%) in RPBE. On average rev-vdW-DF2 put the 7 from the gas 0.56 eV (77%) too low, the 5 splittings on the surface 0.29 eV (31%) too low and the 3 recombinations 0.28 eV (22%) too high. In rev-vdW-DF2, 29 differences between them of over 0.2 eV (0.87 on average) were 58% off, and 86% had the right sign. So rev-vdW-DF2 missed our pass mark (0.2 eV and 25%, with differences under 50% off and 85% right in sign). RPBE met it. Trends between faces are barely tested. No measured case had a halogen, a precursor or a large ligand, or was on Mo or a silicide.", "Against 9 binding energies of H, O and small molecules on Ru, Rh and Ir, derived from measurements, the mean absolute error was 0.33 eV (29% of the mean size) in rev-vdW-DF2, 0.49 (43%) in r²SCAN+rVV10, 0.33 (29%) in optB88-vdW and 0.29 (25%) in RPBE. In rev-vdW-DF2, all of them were too strong. RPBE's error is mostly that of NH₃ and two alkanes, which it binds too weakly or not at all. In rev-vdW-DF2, 7 differences between them of over 0.2 eV (0.61 on average) were 25% off, and 100% had the right sign. So rev-vdW-DF2 missed our pass mark (0.2 eV and 25%, with differences under 50% off and 85% right in sign). Trends between faces are barely tested. No measured case had a halogen, a precursor or a large ligand, or was on Mo or a compound."], "this_network": {"fragments": 109, "steps": {"with a saddle": 150, "with no saddle on their lowest proposed path": 2, "with an estimated top": 3, "dropped, since a fragment of theirs falls apart by itself": 1}, "layers": 18}, "how_steps_are_given": "Each functional's list is the reaction energy and the barrier (electronic, in eV), and log10 of the rate constant per second at 200, 300 and 400 °C. All are for the bare face, and count from reactants that lie apart, so crowding changes them. A rate is the constant times each reactant's coverage, and a landing's is for one site at its dose's pressure. The bonds and the prefactor are rev-vdW-DF2's, and the prefactor goes with the electronic barrier at 300 °C. The lists of fastest steps rank only scissions, chosen transfers and desorption, and not additions or most other reverse steps, which may be faster.", "cycle": {"simulation": "rev-vdW-DF2's at 325 °C", "outcome": "self-limited growth, off the film's composition, with solid Si3N4 favoured", "its last cycle's balance for each Ni atom, to two figures, without traces but with side reactions, which an endless supply of gas can make huge": "Ni(iPr-amd)2(g) + 0.25 Si2Cl6(g) + 1.1 H2(g) → 0.47 Ni2Si(s) + 1.2 CH3CH(CH3)NCHCH3(g) + 0.67 CH3CH(CH3)NCCH2(g) + 0.79 CH3CHCH2(g) + 0.43 CH3CCH(g) + 0.74 CH3CN(g) + 0.64 C2H4(g) + 0.19 C2H2(g) + 1.5 HCl(g) + 1.4 NH3(g)", "route": "One closed route along that cycle's net flows, for one unit of Ni2Si. Others run beside it, so its net reaction needn't be the balance.", "net": {"reaction": "2 Ni(iPr-amd)2(g) + 1/2 Si2Cl6(g) + 7/2 H2(g) → Ni2Si(s) + 4 CH3CH(CH3)NCHCH3(g) + 4 CH3CCH(g) + 3 HCl(g) + 4 NH3(g)", "electronic energy, and free energy at 200, 300 and 400 °C with each gas at 1 bar, in eV": {"rev-vdW-DF2": [7.99, -0.32, -1.95, -3.56], "r²SCAN+rVV10": [8.73, 0.41, -1.21, -2.82], "optB88-vdW": [8.5, 0.18, -1.45], "RPBE": [4.19, -4.12, -5.75, -7.36]}, "by_other_methods": {"about": "Enthalpy at 298 K, partly from measurement. The gases and the solid's free atoms are in each method, in Gaussians, with rev-vdW-DF2's vibrations. The atoms condense by their elements' measured enthalpies of sublimation (CRC Handbook, 2000), and a compound forms from its elements in rev-vdW-DF2. It has no spin–orbit coupling, whose lowering of a heavy atom would put deposition further downhill. No rate or simulation uses it. Against the tabulated enthalpies of 12 reductions of gaseous halides and oxides by H₂, the mean absolute error was 0.46 eV (20% of the mean size) in ωB97M-V, 0.55 (23%) in ωB97M(2) and 0.35 (15%) in CCSD(T). So ωB97M-V missed our pass mark (0.5 eV and 15%). On the 26 reactions by which the slabs' methods were checked, the mean absolute error was 0.72 eV (21% of the mean size) in ωB97M-V, 0.85 (25%) in ωB97M(2) and 0.32 (9.4%) in CCSD(T). On the 3 that burn ligands, the mean absolute error was 1.68 eV (2.7% of the mean size) in ωB97M-V, 1.68 (2.7%) in ωB97M(2) and 0.32 (2.1%) in CCSD(T) (on the 1 that gave a value). No scored case had Rh or Ir. The double hybrid ωB97M(2) can break down on Ni and Co complexes: it gives 4.0 eV for Ni(CO)4 → Ni + 4 CO, over twice CCSD(T)'s 1.9. No scored case had Co.", "enthalpy_at_25_°C_eV": {"ωB97M-V": 6.87, "ωB97M(2)": 7.38}}}, "doses": [{"dose": "Ni(iPr-amd)2", "sum": "2 Ni(iPr-amd)2(g) → 2 Ni* + 4 CH3CH(CH3)NCHCH3(g) + 4 CH3CCH(g) + 4 H2(g) + 4 N*", "steps": [{"step": "Ni(iPr-amd)2(g) → Ni(iPr-amd)2*", "times": "2", "rev-vdW-DF2": [-4.24, 0.0, 3.6, 3.6, 3.6], "r²SCAN+rVV10": [-4.64, 0.0, 3.6, 3.6, 3.6], "optB88-vdW": [-4.41, 0.0, 3.6, 3.6, 3.6], "RPBE": [0.0, 0.4, -0.7, -1.4]}, {"step": "Ni(iPr-amd)2* → Ni(iPr-amd)* + iPr-amd*", "times": "2", "rev-vdW-DF2": [-2.22, 0.11, 10.6, 10.8, 11.0], "r²SCAN+rVV10": [-2.45, 0.02, 11.6, 11.7, 11.7], "optB88-vdW": [-1.96, 0.29, 8.6, 9.2, 9.6], "RPBE": [0.0, 13.0, 12.9, 12.8], "bonds_at_the_saddle": "Ni–N 2.11 Å", "log10_prefactor": 11.8}, {"step": "Ni(iPr-amd)* → Ni* + iPr-amd*", "times": "2", "rev-vdW-DF2": [-0.06, 2.6, 4.4, 5.6], "r²SCAN+rVV10": [-0.13, 1.1, 1.3, 3.3, 4.7], "optB88-vdW": [-0.14, 0.87, 3.7, 5.3, 6.4], "RPBE": [-0.5, 1.9, 3.5], "bonds_at_the_saddle": "Ni–N 3.81 Å", "log10_prefactor": 13.0}, {"step": "iPr-amd* → CH3CH(CH3)NCCH3* + CH3CH(CH3)N*", "times": "4", "rev-vdW-DF2": [-0.78, 0.8, 4.7, 6.1, 7.1], "r²SCAN+rVV10": [-0.92, 0.81, 4.6, 6.0, 7.0], "optB88-vdW": [-0.82, 5.2, 6.5, 7.4], "RPBE": [-0.73, 0.94, 3.2, 4.8, 6.0], "bonds_at_the_saddle": "C–N 2.13 Å", "log10_prefactor": 13.1}, {"step": "CH3CH(CH3)N* → CH3C(CH3)N* + H*", "times": "4", "rev-vdW-DF2": [0.19, 1.03, 3.7, 5.3, 6.4], "r²SCAN+rVV10": [0.14, 1.08, 3.0, 4.8, 6.0], "optB88-vdW": [0.19, 1.03, 3.6, 5.2, 6.4], "RPBE": [0.1, 1.08, 3.0, 4.8, 6.0], "bonds_at_the_saddle": "C–H 1.61 Å", "log10_prefactor": 14.3}, {"step": "CH3C(CH3)N* → CH3C(CH2)N* + H*", "times": "4", "rev-vdW-DF2": [-0.14, 0.78, 5.1, 6.3, 7.1], "r²SCAN+rVV10": [-0.32, 0.79, 5.1, 6.2, 7.1], "optB88-vdW": [-0.12, 0.79, 5.0, 6.2, 7.0], "RPBE": [0.2, 0.99, 3.0, 4.5, 5.6], "bonds_at_the_saddle": "C–H 1.58 Å", "log10_prefactor": 13.2}, {"step": "CH3C(CH2)N* → CH2C(CH2)N* + H*", "times": "4", "rev-vdW-DF2": [-0.12, 0.67, 6.5, 7.5, 8.2], "r²SCAN+rVV10": [-0.26, 0.65, 6.7, 7.7, 8.4], "optB88-vdW": [-0.09, 0.77, 5.4, 6.6, 7.5], "RPBE": [0.02, 0.8, 5.1, 6.4, 7.2], "bonds_at_the_saddle": "C–H 1.57 Å", "log10_prefactor": 13.4}, {"step": "CH2C(CH2)N* → CH2C(CH)N* + H*", "times": "4", "rev-vdW-DF2": [0.55, 1.2, 1.7, 3.7, 5.1], "r²SCAN+rVV10": [0.51, 1.24, 1.2, 3.2, 4.7], "optB88-vdW": [0.56, 1.25, 1.1, 3.2, 4.6], "RPBE": [0.66, 1.31, 0.4, 2.6, 4.2], "bonds_at_the_saddle": "C–H 2.02 Å", "log10_prefactor": 14.2}, {"step": "CH3CH(CH3)NCCH3* + H* → CH3CH(CH3)NCHCH3*", "times": "4", "rev-vdW-DF2": [0.01, 5.2, 6.5, 7.5], "r²SCAN+rVV10": [0.09, 0.85, 4.2, 5.7, 6.7], "optB88-vdW": [0.04, 0.79, 4.8, 6.2, 7.2], "RPBE": [0.01, 0.8, 4.7, 6.1, 7.1], "bonds_at_the_saddle": "C–H 1.82 Å", "log10_prefactor": 13.1}, {"step": "CH3CH(CH3)NCHCH3* → CH3CH(CH3)NCHCH3(g)", "times": "4", "rev-vdW-DF2": [2.2, 2.2, -3.6, 0.3, 3.1], "r²SCAN+rVV10": [2.57, 2.57, -7.6, -3.0, 0.3], "optB88-vdW": [2.23, 2.23, -3.9, 0.0, 2.8], "RPBE": [0.8, 0.8, 11.3, 12.6, 13.1], "log10_prefactor": 19.7}, {"step": "CH2C(CH)N* → CH2CCH* + N*", "times": "4", "rev-vdW-DF2": [-0.86, 1.38, -0.6, 1.9, 3.7], "r²SCAN+rVV10": [-1.09, 1.48, -1.6, 1.1, 3.0], "optB88-vdW": [-0.89, 1.34, -0.1, 2.3, 4.0], "RPBE": [-0.83, 0.0, 2.4, 4.1], "bonds_at_the_saddle": "C–N 2.19 Å", "log10_prefactor": 14.1}, {"step": "CH2CCH* + H* → CH3CCH*", "times": "4", "rev-vdW-DF2": [0.06, 1.0, 3.1, 4.9, 6.1], "r²SCAN+rVV10": [1.17, 1.3, 3.4, 4.9], "optB88-vdW": [0.05, 0.99, 3.2, 5.0, 6.3], "RPBE": [-0.16, 0.92, 4.0, 5.6, 6.8], "bonds_at_the_saddle": "C–H 1.62 Å", "log10_prefactor": 13.7}, {"step": "CH3CCH* → CH3CCH(g)", "times": "4", "rev-vdW-DF2": [2.69, 2.69, -10.2, -5.4, -2.0], "r²SCAN+rVV10": [3.03, 3.03, -13.8, -8.4, -4.6], "optB88-vdW": [2.63, 2.63, -9.6, -4.9, -1.6], "RPBE": [1.9, 1.9, -1.8, 1.5, 3.9], "log10_prefactor": 18.2}, {"step": "2 H* → H2*", "times": "4", "rev-vdW-DF2": [0.8, 1.15, 1.7, 3.8, 5.2], "r²SCAN+rVV10": [1.01, 1.35, -0.4, 2.0, 3.7], "optB88-vdW": [0.84, 1.24, 0.8, 3.0, 4.6], "RPBE": [0.77, 1.17, 1.5, 3.6, 5.1], "bonds_at_the_saddle": "H–H 1.38 Å", "log10_prefactor": 13.9}, {"step": "H2* → H2(g)", "times": "4", "rev-vdW-DF2": [0.1, 0.1, 13.0, 13.1, 13.1], "r²SCAN+rVV10": [0.2, 0.2, 13.0, 13.1, 13.1], "optB88-vdW": [0.05, 0.05, 13.0, 13.1, 13.1], "RPBE": [-0.11, 0.0, 13.0, 13.1, 13.1], "log10_prefactor": 13.9}]}, {"dose": "Si2Cl6", "sum": "2 Ni* + 1/2 Si2Cl6(g) → Ni2Si(s) + 3 Cl*", "steps": [{"step": "Si2Cl6(g) → Si2Cl6*", "times": "1/2", "rev-vdW-DF2": [-0.54, 0.0, 4.7, 4.7, 4.5], "r²SCAN+rVV10": [-0.64, 0.0, 4.7, 4.7, 4.6], "optB88-vdW": [-0.71, 0.0, 4.7, 4.7, 4.6], "RPBE": [0.53, 0.53, -5.6, -4.4, -3.5]}, {"step": "Si2Cl6* → 2 SiCl3*", "times": "1/2", "note": "Its top is the highest of several saddles.", "rev-vdW-DF2": [-1.65, 0.27, 9.5, 10.0, 10.3], "r²SCAN+rVV10": [-1.9, 0.24, 9.8, 10.2, 10.5], "optB88-vdW": [-1.55, 0.35, 8.6, 9.3, 9.7], "RPBE": [-1.12, 0.84, 3.4, 5.0, 6.1], "bonds_at_the_saddle": "Si–Si 2.36 Å", "log10_prefactor": 12.4}, {"step": "SiCl3* → SiCl2* + Cl*", "rev-vdW-DF2": [-0.71, 0.1, 11.0, 11.2, 11.3], "r²SCAN+rVV10": [-0.87, 0.12, 10.9, 11.1, 11.2], "optB88-vdW": [-0.66, 0.17, 10.3, 10.6, 10.8], "RPBE": [-0.67, 0.31, 8.8, 9.4, 9.8], "bonds_at_the_saddle": "Si–Cl 2.67 Å", "log10_prefactor": 12.1}, {"step": "SiCl2* → SiCl* + Cl*", "rev-vdW-DF2": [-0.34, 0.41, 8.3, 9.1, 9.6], "r²SCAN+rVV10": [-0.32, 0.52, 7.1, 8.1, 8.8], "optB88-vdW": [-0.3, 0.41, 8.3, 9.1, 9.6], "RPBE": [-0.4, 0.43, 8.1, 8.9, 9.4], "bonds_at_the_saddle": "Si–Cl 2.30 Å", "log10_prefactor": 12.7}, {"step": "SiCl* → Cl* + Si*", "rev-vdW-DF2": [0.02, 0.48, 7.3, 8.2, 8.8], "r²SCAN+rVV10": [-0.08, 0.54, 6.7, 7.7, 8.4], "optB88-vdW": [0.05, 0.48, 7.3, 8.2, 8.8], "RPBE": [0.17, 5.7, 6.9, 7.7], "bonds_at_the_saddle": "Si–Cl 2.17 Å", "log10_prefactor": 12.4}, {"step": "Ni* → Ni(s)", "times": "2", "reaction_energy_eV": {"rev-vdW-DF2": 0.43, "r²SCAN+rVV10": 0.46, "optB88-vdW": 0.39, "RPBE": 0.47}}, {"step": "Ni(s) + Si* → NiSi(s)", "times": "2", "reaction_energy_eV": {"rev-vdW-DF2": -0.71, "r²SCAN+rVV10": -0.65, "optB88-vdW": -0.7, "RPBE": -0.67}}, {"step": "2 NiSi(s) → Ni2Si(s) + Si*", "reaction_energy_eV": {"rev-vdW-DF2": 0.1, "r²SCAN+rVV10": 0.01, "optB88-vdW": 0.14, "RPBE": 0.05}}]}, {"dose": "H2", "sum": "15/2 H2(g) + 3 Cl* + 4 N* → 3 HCl(g) + 4 NH3(g)", "steps": [{"step": "H2(g) → H2*", "times": "15/2", "rev-vdW-DF2": [-0.1, 0.0, 4.6, 4.6, 4.6], "r²SCAN+rVV10": [-0.2, 0.0, 5.6, 5.4, 5.3], "optB88-vdW": [-0.05, 0.0, 4.1, 4.2, 4.3], "RPBE": [0.11, 0.11, 2.4, 2.8, 3.1]}, {"step": "H2* → 2 H*", "times": "15/2", "rev-vdW-DF2": [-0.8, 0.35, 9.9, 10.4, 10.8], "r²SCAN+rVV10": [-1.01, 0.33, 10.0, 10.5, 10.8], "optB88-vdW": [-0.84, 0.4, 9.4, 10.0, 10.4], "RPBE": [-0.77, 0.39, 9.4, 10.0, 10.4], "bonds_at_the_saddle": "H–H 1.38 Å", "log10_prefactor": 13.5}, {"step": "Cl* + H* → HCl*", "times": "3", "rev-vdW-DF2": [1.55, 1.62, -3.3, -0.4, 1.6], "r²SCAN+rVV10": [1.82, 1.88, -6.1, -2.7, -0.3], "optB88-vdW": [1.58, 1.67, -3.8, -0.8, 1.3], "RPBE": [1.44, 1.62, -3.2, -0.3, 1.7], "bonds_at_the_saddle": "Cl–H 1.50 Å", "log10_prefactor": 13.9}, {"step": "HCl* → HCl(g)", "times": "3", "rev-vdW-DF2": [11.7, 12.0, 12.2], "r²SCAN+rVV10": [0.28, 0.28, 11.2, 11.6, 11.8], "optB88-vdW": [0.26, 0.26, 11.5, 11.8, 12.1], "RPBE": [-0.13, 0.0, 13.0, 13.1, 13.1], "log10_prefactor": 14.1}, {"step": "H* + N* → NH*", "times": "4", "rev-vdW-DF2": [-0.16, 1.19, 0.9, 3.1, 4.6], "r²SCAN+rVV10": [-0.1, 1.38, -1.1, 1.4, 3.2], "optB88-vdW": [-0.13, 1.26, 0.2, 2.5, 4.1], "RPBE": [-0.25, 1.2, 0.8, 3.0, 4.5], "bonds_at_the_saddle": "N–H 1.53 Å", "log10_prefactor": 13.6}, {"step": "NH* + H* → NH2*", "times": "4", "rev-vdW-DF2": [0.29, 1.36, -0.4, 2.0, 3.7], "r²SCAN+rVV10": [0.41, 1.58, -2.8, 0.0, 2.0], "optB88-vdW": [0.33, 1.42, -1.1, 1.4, 3.2], "RPBE": [0.21, 1.35, -0.4, 2.0, 3.7], "bonds_at_the_saddle": "N–H 1.54 Å", "log10_prefactor": 13.9}, {"step": "NH2* + H* → NH3*", "times": "4", "rev-vdW-DF2": [0.31, 0.93, 3.9, 5.5, 6.7], "r²SCAN+rVV10": [0.4, 1.02, 2.9, 4.7, 6.0], "optB88-vdW": [0.36, 0.97, 3.4, 5.2, 6.4], "RPBE": [0.22, 0.87, 4.5, 6.1, 7.1], "bonds_at_the_saddle": "N–H 1.46 Å", "log10_prefactor": 13.7}, {"step": "NH3* → NH3(g)", "times": "4", "rev-vdW-DF2": [1.11, 1.11, 5.1, 7.0, 8.2], "r²SCAN+rVV10": [1.31, 1.31, 3.0, 5.2, 6.8], "optB88-vdW": [1.07, 1.07, 5.5, 7.3, 8.5], "RPBE": [0.6, 0.6, 10.5, 11.4, 12.1], "log10_prefactor": 16.7}]}]}, "competing_reactions": {"fastest_steps_of_each_reactant_and_ligand": {"Ni(iPr-amd)2*": [{"step": "Ni(iPr-amd)2* → Ni(iPr-amd)* + iPr-amd*", "values": "as above"}, {"step": "Ni(iPr-amd)2* + H* → Ni(iPr-amd)* + HiPr-amd*", "note": "Its top isn't a converged saddle, but is held where a learned potential's was.", "rev-vdW-DF2": [-1.85, 0.66, 5.2, 6.4, 7.3], "r²SCAN+rVV10": [-1.99, 0.66, 5.3, 6.4, 7.3], "optB88-vdW": [-1.57, 0.96, 2.0, 3.8, 5.0], "RPBE": [0.4, 8.0, 8.7, 9.2], "log10_prefactor": 12.2}, {"step": "Ni(iPr-amd)2* → Ni(CH3CH(CH2)NC(CH3)NCH(CH3)CH3)(iPr-amd)* + H*", "rev-vdW-DF2": [-0.95, 0.97, 3.5, 5.1, 6.3], "r²SCAN+rVV10": [-1.22, 0.93, 4.0, 5.5, 6.6], "optB88-vdW": [-0.81, 1.21, 1.0, 3.0, 4.5], "RPBE": [5.8, 7.0, 7.9], "bonds_at_the_saddle": "C–H 1.64 Å", "log10_prefactor": 13.7}, {"step": "Ni(iPr-amd)2* → Ni(iPr-amd)2(g)", "rev-vdW-DF2": [4.24, 4.24, -22.2, -14.4, -8.9], "r²SCAN+rVV10": [4.64, 4.64, -26.4, -17.9, -11.9], "optB88-vdW": [4.41, 4.41, -24.0, -15.9, -10.2], "RPBE": [13.0, 13.1, 13.1], "log10_prefactor": 22.9}], "Si2Cl6*": [{"step": "Si2Cl6* → Si2Cl6(g)", "rev-vdW-DF2": [0.54, 0.54, 11.9, 12.7, 13.1], "r²SCAN+rVV10": [0.64, 0.64, 10.8, 11.8, 12.5], "optB88-vdW": [0.71, 0.71, 10.1, 11.2, 12.0], "RPBE": [-0.53, 0.0, 13.0, 13.1, 13.1], "log10_prefactor": 17.5}, {"step": "Si2Cl6* → 2 SiCl3*", "values": "as above"}, {"step": "Si2Cl6* → SiCl2SiCl3* + Cl*", "note": "Its top is the highest of several saddles.", "rev-vdW-DF2": [-1.47, 0.27, 9.5, 10.0, 10.3], "r²SCAN+rVV10": [-1.72, 0.25, 9.7, 10.2, 10.5], "optB88-vdW": [-1.34, 0.35, 8.6, 9.3, 9.7], "RPBE": [0.83, 3.5, 5.1, 6.1], "bonds_at_the_saddle": "Si–Cl 2.12 Å", "log10_prefactor": 12.4}], "H2*": [{"step": "H2* → H2(g)", "values": "as above"}, {"step": "H2* → 2 H*", "values": "as above"}], "iPr-amd*": [{"step": "iPr-amd* → CH3CH(CH3)NCCH3* + CH3CH(CH3)N*", "values": "as above"}, {"step": "iPr-amd* → CH3CH(CH2)NC(CH3)NCH(CH3)CH3* + H*", "rev-vdW-DF2": [-0.49, 0.99, 3.1, 4.7, 5.9], "r²SCAN+rVV10": [-0.66, 1.0, 3.0, 4.6, 5.8], "optB88-vdW": [-0.45, 1.09, 2.1, 3.8, 5.1], "RPBE": [-0.5, 1.13, 1.7, 3.5, 4.8], "bonds_at_the_saddle": "C–H 1.67 Å", "log10_prefactor": 13.4}]}, "the_precursor_alone": {"about": "One dose and purge of the precursor on the clean face at 400 °C, in rev-vdW-DF2's simulation.", "gases_given_off_less_taken_up_per_nm2": {"H2(g)": 7.6, "Ni(iPr-amd)2(g)": -2.6, "CH3CH(CH3)NCHCH3(g)": 1.8, "CH3CCH(g)": 1.3, "CH3CN(g)": 1.2, "CH3CH(CH3)NCCH2(g)": 0.76, "C2H2(g)": 0.41}, "left_on_each_nm2": {"N*": 3.2, "CH2CCH*": 2.6, "SiN(C(CH3)(NCH(CH3)2))(CH(CH3)2)*": 1.6, "Si*": 0.79, "Ni*": 0.48}, "one_of_its_routes": "5 NiSi(s) + Ni(iPr-amd)2(g) → 3 Ni2Si(s) + 2 SiN(C(CH3)(NCH(CH3)2))(CH(CH3)2)*", "steps": [{"step": "Ni(iPr-amd)2(g) → Ni(iPr-amd)2*", "values": "as above"}, {"step": "Ni(iPr-amd)2* → Ni(iPr-amd)* + iPr-amd*", "values": "as above"}, {"step": "Ni(iPr-amd)* → Ni* + iPr-amd*", "values": "as above"}, {"step": "Ni* → Ni(s)", "values": "as above"}, {"step": "2 NiSi(s) → Ni2Si(s) + Si*", "times": "5/2", "values": "as above"}, {"step": "iPr-amd* + Si* → SiN(C(CH3)(NCH(CH3)2))(CH(CH3)2)*", "times": "2", "rev-vdW-DF2": [0.24, 4.3, 5.7, 6.7], "r²SCAN+rVV10": [0.35, 0.8, 3.8, 5.3, 6.3], "optB88-vdW": [0.3, 0.89, 2.8, 4.5, 5.6], "RPBE": [0.3, 9.1, 9.7, 10.1], "bonds_at_the_saddle": "N–Si 2.23 Å", "log10_prefactor": 12.3}, {"step": "1/2 Ni(s) + Si* → 1/2 NiSi2(s)", "times": "2", "reaction_energy_eV": {"rev-vdW-DF2": -0.22, "r²SCAN+rVV10": -0.22, "optB88-vdW": -0.22, "RPBE": -0.21}}, {"step": "2/3 NiSi2(s) → 1/3 Ni2Si(s) + Si*", "times": "3/2", "reaction_energy_eV": {"rev-vdW-DF2": -0.15, "r²SCAN+rVV10": -0.14, "optB88-vdW": -0.12, "RPBE": -0.15}}]}, "by_thermodynamics": {"about": "Each reactant's most favourable overall reaction by itself or with the film, whatever its rate, among the calculated solids and this network's gases, by rev-vdW-DF2's free energy at 300 °C.", "Ni(iPr-amd)2": {"reaction": "39 NiSi(s) + Ni(iPr-amd)2(g) → 20 Ni2Si(s) + Si3N4(s) + 16 SiC(s) + 17 H2(g)", "electronic energy, and free energy at 200, 300 and 400 °C with each gas at 1 bar, in eV": {"rev-vdW-DF2": [-6.09, -18.01, -19.75, -21.46], "r²SCAN+rVV10": [-8.23, -20.15, -21.89, -23.6], "optB88-vdW": [-7.75, -19.67, -21.41, -23.12], "RPBE": [-1.2, -13.12, -14.86, -16.57]}, "agreement": "The functionals agree on the sign at 300 °C, where they differ by up to 7.03 eV, or 36% of its mean size."}, "Si2Cl6": {"reaction": "1/2 NiSi(s) + Si2Cl6(g) → 1/2 NiSi2(s) + 3/2 SiCl4(g)", "electronic energy, and free energy at 200, 300 and 400 °C with each gas at 1 bar, in eV": {"rev-vdW-DF2": [-0.1, -0.42, -0.46], "r²SCAN+rVV10": [-0.21, -0.48, -0.53, -0.57], "optB88-vdW": [-0.01, -0.28, -0.33, -0.38], "RPBE": [-0.12, -0.39, -0.44, -0.49]}}, "H2": "none"}, "decomposition_in_the_gas": {"method": "Single points in Gaussian bases in our DFT code, on PBE0-D3(BJ) structures, for the single steps that a search with the learned potential OrbMol-v2 found likeliest. Saddles have transition-state theory's rates, and bonds that break without one a ceiling, from rejoining at every collision. The rates are for 10 Pa of the vapour in 100 Pa of N2, and are forward ones alone, so less is lost where the products rejoin. Surfaces, chains and routes of several steps aren't counted, and can be far faster. Against 5 measured rates of silanes' and aluminium alkyls' eliminations at high pressure, the rates were off by a mean factor of 18.1 in ωB97M-V, 19.8 in PBE0-D3(BJ) and 86.0 in r²SCAN-D4. As free-energy barriers, in ωB97M-V, 8 differences between them of over 0.2 eV (0.68 on average) were 29% off, and 100% had the right sign. So ωB97M-V missed our pass mark (tenfold, with differences under 50% off and 85% right in sign). No transition metal's rate was checked, nor the slowing at low pressure. These rates aren't in the simulation.", "Ni(iPr-amd)2": {"no_result": "It isn't given here."}, "Si2Cl6": {"fastest_at_400_°C": "Si2Cl6 → SiCl4 + SiCl2", "log10 of the calculated channels' forward rate per second at 200, 300 and 400 °C": {"ωB97M-V": [-7.2, -3.5, -1.0], "PBE0-D3(BJ)": [-7.7, -3.9, -1.3], "r²SCAN-D4": [-7.7, -4.0, -1.3], "ωB97M(2)": [-8.3, -4.4, -1.7], "CCSD(T)": [-8.8, -4.8, -2.1]}}, "H2": {"fastest_at_400_°C": "H2 → 2 H", "log10 of a ceiling on the calculated channels' forward rate per second at 200, 300 and 400 °C": {"ωB97M-V": [-39.8, -31.6, -25.8], "PBE0-D3(BJ)": [-38.0, -30.1, -24.5], "r²SCAN-D4": [-39.4, -31.3, -25.6], "ωB97M(2)": [-39.8, -31.6, -25.8], "CCSD(T)": [-40.2, -31.9, -26.1]}}}}, "simulated_growth": {"about": "Simulated every 25 °C. Growth is the metal's atoms a nm² in the last cycle, and counts from 0.15. It's unlimited, as in chemical vapour deposition, if it's over 30 or if a dose of the precursor by itself still deposits over a quarter as much after 200 to 1,900 s of it, on the shared steps, which lack any traps or routes that this cycle's add. That deposit may then still be changing, by tenfold or more. What one reactant deposits otherwise is named at about that share, and etching is a net loss of the metal. Such rates assume an endless supply of gas. Self-limited growth needn't be saturated, since the cycle may clear the residues that stop a reactant by itself. A window is where growth is self-limited, the metal's share of the deposit is within 9 at.% of the film's, the precursor doesn't go on depositing with its residues, and no foreign solid is named. One is named only if it's favoured at the end of every dose (in unlimited growth, of the precursor's), among the elements and the incomplete set of compounds, nearly all binary, that were calculated. The face also has to hold over one atom a nm² of each of its foreign elements, even if only in whole ligands, so a solid may be favoured within a window too. Of several, the one that gains most for each of its atoms is named, though another may be more stable. Where the cycles swing, and no solid passes that test in all of them, one that passes it in over half of them is named. Wherever growth passed those tests as self-limited, up to five cycles were also run with the precursor's dose 100 times as long, and likewise with that of any co-reactant with Al or Zn. The precursor's part of a deposit is its metal, and that co-reactant's is all the rest. Unless that part was then under 4.5 atoms a nm², or under 7.5 times the usual growth, whole runs followed with the dose 10 and 100 times as long, and one that swings gives its mean. A rise from one length to the next is steep if each usual dose's length adds over 0.15 atoms a nm², and over a quarter of the usual growth. Growth doesn't count as self-limited where that part passes 45 atoms a nm² (80 for the precursor on a metal, with a co-reactant of Si or B, or with one of Al or Zn where the precursor alone deposits under 0.15) with or after a steep rise, even if it then levels off. Where the hundredfold dose gave under 45, but over 13.5 and over 22.5 times the usual growth, a dose 1,000 times as long was run too, which counts only if its own rise is steep. All those runs start from the clean face, which a longer dose can poison sooner, so a rise can be missed. The amounts are given up to 400 °C, and not for the further runs. All four functionals put every checked deposition from a halide, a carbonyl or RuO4 too far uphill, by about half of its enthalpy's mean size, so a lack of growth, or etching, may be false even where they agree.", "doubt": "Any metal from the precursor by itself grows at this compound face's rates, though it would soon cover the face, so such growth may be false. As the precursor lands, a ligand already lets go of much of its hold on the metal, so its binding includes that, and its first barriers aren't those of the whole molecule. Whether a search finds such a form is partly chance, and can make similar precursors' binding differ by over 2 eV. The precursor's carbon has no sink in the model's main runs, so any that stays shuts the face, and limits the growth by assumption. A lack of deposition by the precursor alone, or a window's upper end, is therefore no sign that it's stable. In the other limit, if its carbon can also become graphite with no barrier, which may be too easy, the precursor alone still stops up to 650 °C in rev-vdW-DF2. Other residues, or fragments that don't reach bare C, can still shut the face, so that is no sign of stability either. At 250 to 275 °C in optB88-vdW the cycles don't settle, but swing, and their mean is given. Such swings need the model's uniform layer, and may not be real. Near or below the simulated amounts of Ni*, DFT's layers rebuild the face or react, so their saturation is unsure, and a real face may go on reacting.", "rev-vdW-DF2": {"outcomes": {"50 to 200 °C": "no growth of NiSi, with solid Si3N4 favoured", "225 °C": "no growth of NiSi, with solid C favoured", "275 °C": "self-limited growth, off the film's composition", "300 to 550 °C": "self-limited growth, off the film's composition, with solid Si3N4 favoured", "575 °C": "self-limited growth, off the film's composition; a dose converts or removes nearly all of the main solid within reach, so the amounts may depend on that assumed depth", "600 °C": "self-limited growth, off the film's composition", "625 to 650 °C": "unlimited growth, off the film's composition"}, "°C": [100, 150, 200, 250, 300, 350, 400], "Ni in a cycle": [0, 0, 0, 0.42, 1.0, 1.5, 1.9], "Si in a cycle": [0, 0, 0, 0, 0.5, 0.76, 0.95], "Ni from the precursor alone, with no sink for its carbon": [0, 0, 0, 0, 0, 0, 0], "Ni from the precursor alone, if its residues can form solids, and its carbon graphite, with no barrier": [0, 0, 0, 0, 0, 0, 0], "still_changing_in_the_last_cycle": "225 and 275 °C", "C left in broken ligands by its first dose": [27, 27, 27, 27, 23, 23, 21], "at_225_°C_where_the_cycles_give_no_growth": {"left_on_each_nm2": {"Ni*": 3.7, "CH2C(CH2)N*": 3.4, "SiN(C(CH3)(NCH(CH3)2))(CH(CH3)2)*": 1.6, "Cl*": 0.68}, "most_limiting_step": "CH3C(CH)N* → CH3CN* + CH*, in the dose and purge of H2. Its barrier on the bare face is 1.28 eV. Made ten times faster both ways, it raises the growth a few cycles later from 0.045 to 0.35, the most of 36 tried that pile up no residue. Over the last 20 of 200 more cycles the mean growth is 0.51 with that haste, and 0.052 without."}}, "r²SCAN+rVV10": {"outcomes": {"50 to 250 °C": "no growth of NiSi, with solid Si3N4 favoured", "275 to 375 °C": "self-limited growth, off the film's composition, with solid C favoured", "400 to 575 °C": "self-limited growth, off the film's composition, with solid Si3N4 favoured", "600 °C": "self-limited growth, off the film's composition", "625 to 650 °C": "self-limited growth, off the film's composition; a dose converts or removes nearly all of the main solid within reach, so the amounts may depend on that assumed depth"}, "°C": [100, 150, 200, 250, 300, 350, 400], "Ni in a cycle": [0, 0, 0, 0.03, 0.62, 0.93, 1.6], "Si in a cycle": [0, 0, 0, 0.012, 0, 0.017, 0.81], "Ni from the precursor alone, with no sink for its carbon": [0.02, 0, 0, 0, 0, 0, 0], "Ni from the precursor alone, if its residues can form solids, and its carbon graphite, with no barrier": [0.02, 0, 0, 0, 0, 0, 0], "still_changing_in_the_last_cycle": "75 and 250 °C", "C left in broken ligands by its first dose": [16, 27, 27, 27, 27, 24, 24], "at_250_°C_where_the_cycles_give_no_growth": {"left_on_each_nm2": {"Ni*": 3.6, "CH2C(CH2)N*": 3.5, "SiN(C(CH3)(NCH(CH3)2))(CH(CH3)2)*": 1.8}, "most_limiting_step": "CH3C(CH)N* → CH3CN* + CH*, in the dose and purge of H2. Its barrier on the bare face is 1.32 eV. Made ten times faster both ways, it raises the growth a few cycles later from 0.039 to 0.25, the most of 51 tried that pile up no residue. Over the last 20 of 200 more cycles the mean growth is 0.33 with that haste, and 0.039 without."}}, "optB88-vdW": {"outcomes": {"50 to 250 °C": "no growth of NiSi, with solid Si3N4 favoured", "275 to 575 °C": "self-limited growth, off the film's composition, with solid Si3N4 favoured", "600 to 650 °C": "self-limited growth, off the film's composition"}, "°C": [100, 150, 200, 250, 300, 350, 400], "Ni in a cycle": [0, 0, 0, 0.15, 0.5, 0.83, 0.89], "Si in a cycle": [0, 0, 0, 0.071, 0.25, 0.42, 0.45], "Ni from the precursor alone, with no sink for its carbon": [0, 0, 0, 0.0053, 0, 0, 0], "Ni from the precursor alone, if its residues can form solids, and its carbon graphite, with no barrier": [0, 0, 0, 0, 0, 0, 0], "where_the_layer_swings_from_cycle_to_cycle_so_that_the_last_ones'_mean_is_given": "250 to 275 °C", "C left in broken ligands by its first dose": [27, 27, 27, 27, 22, 16, 15], "at_250_°C_where_the_cycles_give_no_growth": {"left_on_each_nm2": {"N*": 5.9, "Cl*": 4.1, "CH2C(CH2)N*": 0.31}}}, "RPBE": {"outcomes": {"50 to 100 °C": "no growth of NiSi", "125 to 250 °C": "no growth of NiSi, with solid C favoured", "275 to 300 °C": "self-limited growth, off the film's composition", "325 to 650 °C": "no growth of NiSi"}, "°C": [100, 150, 200, 250, 300, 350, 400], "Ni in a cycle": [0.0062, 0.0052, 0.062, 0.035], "Si in a cycle": [0, 0, 0, 0, 0, 0, 0], "Ni from the precursor alone, with no sink for its carbon": [0, 0.026, 0, 0, 0], "Ni from the precursor alone, if its residues can form solids, and its carbon graphite, with no barrier": [0, 0, 0.022, 0, 0, 0], "still_changing_in_the_last_cycle": "175 to 200 and 325 to 450 °C", "earlier_cycles_that_did_grow_where_the_last_doesn't,_if_ten_or_more": {"200 °C": 28, "225 °C": 33, "250 °C": 35, "325 °C": 38, "350 °C": 28}, "C left in broken ligands by its first dose": [3.5, 0.53, 0.39, 0.26], "at_250_°C_where_the_cycles_give_no_growth": {"most_limiting_step": "iPr-amd* → CH3CH(CH3)NCCH3* + CH3CH(CH3)N*, in the dose and purge of Si2Cl6. Its barrier on the bare face is 0.94 eV. Made ten times faster both ways, it raises the growth a few cycles later from 0.11 to 0.2, the most of 37 tried that pile up no residue. Over the last 20 of 200 more cycles the mean growth is 0.19 with that haste, and 0.11 without."}}, "rev-vdW-DF2, if every adsorbate crowds every other": {"50 to 175 °C": "no growth of NiSi, with solid Si3N4 favoured", "200 to 275 °C": "no growth of NiSi, with solid C favoured", "300 to 325 °C": "unlimited growth, off the film's composition, with solid C favoured", "350 °C": "growth, off the film's composition; the deposit rises steeply with a longer dose of Ni(iPr-amd)2, to several layers", "375 to 550 °C": "self-limited growth, off the film's composition", "575 to 625 °C": "growth, off the film's composition; the deposit rises steeply with a longer dose of Ni(iPr-amd)2, to several layers", "650 °C": "unlimited growth, off the film's composition"}, "rev-vdW-DF2, if a metal atom can join or leave the film with one halogen, as at a kink": {"50 to 200 °C": "no growth of NiSi, with solid Si3N4 favoured", "225 °C": "no growth of NiSi, with solid C favoured", "250 °C": "self-limited growth, off the film's composition, with solid C favoured", "275 °C": "self-limited growth, off the film's composition", "300 to 550 °C": "self-limited growth, off the film's composition, with solid Si3N4 favoured", "575 °C": "self-limited growth, off the film's composition; a dose converts or removes nearly all of the main solid within reach, so the amounts may depend on that assumed depth", "600 °C": "self-limited growth, off the film's composition", "625 to 650 °C": "unlimited growth, off the film's composition"}}, "one_simulated_cycle": {"about": "Cycle 50 of rev-vdW-DF2's simulation at 325 °C, on each nm². Only the largest amounts are given.", "doses": [{"dose": "Ni(iPr-amd)2", "gases_given_off_less_taken_up": {"H2(g)": 3.7, "Ni(iPr-amd)2(g)": -1.3, "CH3CH(CH3)NCHCH3(g)": 1.1, "CH3CH(CH3)NCCH2(g)": 0.76, "CH3CCH(g)": 0.54, "CH3CN(g)": 0.28, "C2H2(g)": 0.26}, "left_after_its_purge": {"Ni*": 5.1, "N*": 5.1, "CH2CCH*": 1.2, "Cl*": 1.0, "SiN(C(CH3)(NCH(CH3)2))(CH(CH3)2)*": 0.66, "NiCl*": 0.36}, "change_in_solids": {"Ni2Si(s)": -2.1, "Ni31Si12(s)": 0.12, "Ni3Si(s)": 0.037}}, {"dose": "Si2Cl6", "gases_given_off_less_taken_up": {"Si2Cl6(g)": -0.33}, "left_after_its_purge": {"N*": 5.1, "Ni*": 4.4, "Cl*": 3.0, "CH2CCH*": 1.2, "SiN(C(CH3)(NCH(CH3)2))(CH(CH3)2)*": 0.66, "NiCl*": 0.43}, "change_in_solids": {"Ni2Si(s)": 1.7, "Ni31Si12(s)": -0.088, "Ni3Si(s)": -0.029}}, {"dose": "H2", "gases_given_off_less_taken_up": {"H2(g)": -5.2, "HCl(g)": 2.0, "NH3(g)": 1.9, "CH3CHCH2(g)": 1.1, "C2H4(g)": 0.81, "CH3CN(g)": 0.7, "CH3CH(CH3)NCHCH3(g)": 0.46}, "left_after_its_purge": {"Ni*": 3.6, "N*": 3.3, "Cl*": 1.3, "NiCl*": 0.064, "C*": 0.062}, "change_in_solids": {"Ni2Si(s)": 1.0, "Ni31Si12(s)": -0.03}}]}, "simulated_window_up_to_400_°C": {"rev-vdW-DF2": "none", "r²SCAN+rVV10": "none", "optB88-vdW": "none", "RPBE": "none", "agreement": "No functional has one.", "rev-vdW-DF2, if every adsorbate crowds every other": "none", "rev-vdW-DF2, if a metal atom can join or leave the film with one halogen, as at a kink": "none", "self-limited growth, without the window's other conditions": {"rev-vdW-DF2": "250 to 400 °C", "r²SCAN+rVV10": "275 to 400 °C", "optB88-vdW": "275 to 400 °C", "RPBE": "275 to 300 °C"}}}